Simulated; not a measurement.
{"formula": "Ca7In3O2", "space_group": "Cmmm", "property": "surface energy and work function", "of": {"face": "(0 0 1)", "terminations": ["Ca5O2, with Ca2In3 at 2.47 Å beneath it as cut", "Ca2In3, with Ca5O2 at 2.47 Å beneath it as cut"]}, "method": {"name": "r²SCAN on a slab", "program": "dft", "known_error": "In our r²SCAN tests on four faces of Fe and Ni, work functions were 0.25 to 1.0 eV too low, and Fe's mean surface energy matched measurement; other magnets' are untested."}, "notes": ["The slab was started in the crystal's magnetic order, and no other was tried at the face.", "The surface stress is rough: in our test on one face of a metal, it went from 0.8 to 1.9 N/m with the mesh and the thickness.", "The cut breaks 21.0 Ca–In (3.32 to 3.55 Å) and 3.5 Ca–O (2.47 Å) bonds per nm², for the two new faces together.", "The slab's two sides differ, so its energy and stress are their means, and any pair of numbers is in the order of the terminations.", "The slab is bare and stoichiometric. A learned potential (PET-OMat) chose its cut and starting positions, from which r²SCAN relaxed it, with its middle held. A reconstruction may have been missed, and no other thickness was tried."], "caution": "Some of these results are doubtful; see the notes after them.", "values": {"mean_surface_energy_J_per_m2": 0.84, "work_function_eV": [3.14, 3.42], "mean_tensile_surface_stress_averaged_over_directions_N_per_m": 0.3, "outer_atoms_move_out_from_slab_middle_A": [{"Ca": {"least": -0.07, "greatest": 0.03}, "O": -0.19}, {"Ca": 0.09, "In": -0.17}]}, "structure": {"cell": {"a": 4.791, "b": 23.877, "c": 4.947}, "sites": [["Ca", "2a", 0, 0, 0], ["Ca", "4i", 0, 0.2003, 0], ["Ca", "4i", 0, 0.4001, 0], ["Ca", "4j", 0, 0.1004, 0.5], ["In", "2c", 0.5, 0, 0.5], ["In", "4j", 0, 0.2931, 0.5], ["O", "4i", 0, 0.1027, 0]], "relaxed_in": "r²SCAN", "starting_structure": "a guess, made by putting other elements into another crystal's structure, and relaxing or resizing it with learned potentials", "slab": {"atoms": 36, "thickness_A": 14.8, "surface_cell": {"a": 4.79, "b": 12.18, "gamma": 101.3}}}, "ground_state": {"method": "r²SCAN", "program": "dft", "energy_above_hull_meV_per_atom": 0, "magnetic_order": "ferromagnetic", "kind_of_order_is_decided_in_this_method": false}, "notes_on_the_results": {"notes": ["The final run, on a finer mesh than the relaxation's, leaves forces of up to 0.08 eV/Å, so the moves are rough.", "The remaining notes are on the crystal's structure and ground state.", "The magnetic order is undecided, since no order with opposed spins was tried. DFT often gives a metal weak moments that the real one lacks, so this one's may not be real."]}, "run_times": {"this_property": ["The learned potential PET-OMat, first guess at the structure, which DFT may not use (12 atoms): 8 s on 4 vCPUs (AMD EPYC).", "The learned potential PET-OMat, screening and relaxations of candidate slabs, 3 runs (at most 96 atoms): from 46 s (1 face) to 6.2 min (15 faces) on 16 vCPUs, summing to 8.1 min.", "r²SCAN relaxation in a fixed cell, 4 runs (spin-polarised, cell with vacuum): from 40 s (12 atoms, 64 k-points, 5 steps) to 5.5 min (72 atoms, 12 k-points, 5 steps) on 16 vCPUs (AMD EPYC), summing to 15 min.", "r²SCAN single point, 12 runs (spin-polarised): from 46 s (12 atoms, 132 k-points, cell with vacuum) to 7.0 min (72 atoms, 30 k-points, cell with vacuum) on 16 vCPUs (AMD EPYC), summing to 28 min.", "Together these used 14 vCPU-hours.", "These runs were for 4 cuts of its faces together."]}}